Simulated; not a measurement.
{"formula": "Ca4PdO6", "space_group": "R-3c", "property": "relaxed structure and formation energy", "method": {"name": "r²SCAN", "program": "dft", "known_error": "On oxides and halides in our tests, it missed measured formation enthalpies by 0.07 eV per atom and volumes by 1% on average. Its competing phases and elements may have used any of our builds. Put on one zero, their energies agreed within 0.13 meV per atom in nine of ten, but about one magnetic run in fifty ended in another state."}, "notes": ["A learned potential took the relaxation's first steps, and DFT finished it. No distortion of lower symmetry was looked for, except any that an order of spins or orbitals brings, so the crystal may be unstable against one.", "The hull is built from a list of measured and predicted phases of these elements, in the same method. Most of those were relaxed by a learned potential and then loosely by DFT, which in a few left the potential's cell as it was.", "In our tests the cohesive energies of 22 transition metals missed by 0.4 eV per atom on average, and a compound carries its elements' errors in proportion.", "A label such as Ca1 counts that element's sites, in the structure's order.", "The formation energy is relative to fcc Ca, fcc Pd (ferromagnetic in r²SCAN, unlike the real metal; the moments lower that metal by about 10 meV per Pd atom) and O₂ molecules.", "Our list of phases has no other structure of this formula, so none was compared.", "In our tests on compounds of Rh, Ir, Pd, Pt or Au with oxygen or a halogen, the gap in r²SCAN was typically 30 to 50% narrower than HSE06's, which may itself be too wide."], "structure": {"cell": {"a": 9.28, "c": 11.182}, "sites": [["Ca", "6a", 0, 0, 0.25], ["Ca", "18e", 0.3662, 0, 0.25], ["Pd", "6b", 0, 0, 0], ["O", "36f", 0.0331, 0.1917, 0.3957]], "relaxed_in": "r²SCAN", "before_relaxation": {"source": "a calculated one from the Materials Project", "space_group": "R-3c", "cell": {"a": 9.3, "c": 11.211}, "sites": [["Ca", "6a", 0, 0, 0.25], ["Ca", "18e", 0.3665, 0, 0.25], ["Pd", "6b", 0, 0, 0], ["O", "36f", 0.0334, 0.1919, 0.3958]]}}, "values": {"formation_energy_eV_per_atom": -2.54, "energy_above_hull_meV_per_atom": 0, "cohesive_energy_eV_per_atom": 5.22, "band_gap_eV": 2.25, "gap_is_direct": true, "least_direct_gap_eV": 2.25, "density_g_per_cm3": 4.33, "volume_Å3_per_atom": 12.64, "magnetic_order": "none", "dimensions_of_bonding": 3, "is_polar": false, "nearest_neighbours_Å": {"Pd–O": 2.02, "Ca–O": 2.32}, "neighbours": {"Ca1": "6 O at 2.32 Å [distorted CaO₆ trigonal prism]", "Ca2": "8 O at 2.42 to 2.69 Å", "Pd": "6 O at 2.02 Å [PdO₆ octahedron]", "O": "1 Pd at 2.02 Å and 5 Ca at 2.32 to 2.69 Å"}, "shortest_distances_of_other_pairs_Å": {"Ca–Pd": 2.8, "Ca–Ca": 3.4}, "lowest_mixture_of_other_formulas": [{"formula": "Ca6PdO8", "space_group": "Fm-3m", "share_of_atoms": 0.682, "formation_energy_eV_per_atom": -2.724, "structure_is_by_analogy": true}, {"formula": "Ca2PdO4", "space_group": "Pbam", "share_of_atoms": 0.318, "formation_energy_eV_per_atom": -2.14, "structure_is_from": "OQMD"}], "energy_above_that_mixture_meV_per_atom": -2}, "notes_on_the_results": {"notes": ["Through its 6 O, Ca1 shares faces with 2 Pd, edges with 9 Ca, and corners with 6 Ca (Ca–O–Ca 166°). Through its 8 O, Ca2 shares faces with 4 Ca and 2 Pd, edges with 7 Ca, and corners with 6 Ca and 2 Pd. Through its 6 O, Pd shares faces with 8 Ca, and corners with 6 Ca.", "The relaxed crystal is itself among the listed phases, one from the Materials Project, and the Materials Project or the COD lists a sample in its space group.", "No moments survive from a start with parallel spins.", "The band gap is direct, at Γ."]}, "run_times": {"relaxation_and_ground_state": ["r²SCAN single point, 2 runs (22 atoms): 9 s (128 k-points) and 11 s (32 k-points, spin-polarised) on 4 vCPUs (AMD EPYC).", "r²SCAN relaxation (22 atoms, 32 k-points, 4 steps): 8 s on 4 vCPUs (AMD EPYC).", "r²SCAN single point with band energies (22 atoms, 32 k-points, bands at 42 k-points): 9 s on 16 vCPUs (AMD EPYC).", "r²SCAN single point with band energies (22 atoms, 32 k-points, bands at 16 k-points): 7 s on 4 vCPUs (AMD EPYC).", "Together these used 4.7 vCPU-minutes."]}}